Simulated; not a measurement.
{"formula": "ScSbTe", "space_group": "Pnma", "property": "band gap", "method": {"name": "HSE06, without phonons or spin–orbit coupling, but for the values that name the coupling", "program": "dft"}, "notes": ["HSE06's band edges were sought on its k-mesh, at points where the ground state's bands lie at or near their edges, and where its own levels pointed to a narrower gap. So a place that symmetry doesn't fix is usually taken from those bands, and is only rough.", "The change that spin–orbit coupling makes to the gap is from HSE06 made self-consistent with it.", "In our tests on 16 gaps under 4 eV, HSE06 with the coupling was 0.2 eV narrower than measured on average, and it can be 1 eV narrower in an ionic crystal.", "Coordinates of k are in the reciprocal axes of the conventional cell.", "The remaining notes are on the crystal's structure and ground state.", "The ground state's two gaps alone don't show whether spin–orbit coupling has inverted the bands."], "structure": {"cell": {"a": 7.58, "b": 4.077, "c": 9.785}, "sites": [["Sc", "4c", 0.2292, 0.25, 0.1603], ["Sb", "4c", 0.1194, 0.25, 0.4552], ["Te", "4c", 0.0698, 0.25, 0.8467]], "relaxed_in": "r²SCAN+rVV10", "starting_structure": "a calculated one from the Alexandria database"}, "values": {"band_gap_eV": 0.27, "gap_type": "indirect", "valence_top_at": "near k = (0.38, 0, 0)", "conduction_bottom_at": "Γ", "least_direct_gap_eV": 0.78, "least_direct_gap_at": "zone-boundary point k = (0.5, 0, 0.5)", "band_gap_with_spin_orbit_eV": 0.22, "least_direct_gap_with_spin_orbit_eV": 0.71}, "ground_state": {"method": "r²SCAN+rVV10", "program": "dft", "energy_above_hull_meV_per_atom": 65, "band_gap_eV": 0.09, "band_gap_with_spin_orbit_eV": 0.05, "magnetic_order": "none"}, "notes_on_the_results": {"on_the_method": {"known_error": "In our tests on 27 semiconductors to which it gave under 1 eV, HSE06 missed the measured gap by 0.2 eV on average."}}, "run_times": {"this_property": ["HSE06 single point with band energies, 18 runs (12 atoms): from 27 s (20 k-points, bands at 5 k-points) to 71 s (20 k-points, bands at 8 k-points) on 16 vCPUs, summing to 12 min.", "HSE06+SOC single point with band energies, 6 runs (12 atoms, 30 k-points): from 2.9 min (bands at 3 k-points) to 6.0 min (bands at 12 k-points) on 16 vCPUs (AMD EPYC), summing to 26 min.", "Together these used 10 vCPU-hours."]}}